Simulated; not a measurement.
{"formula": "Li2EuGeS4", "space_group": "I-42m", "property": "relaxed structure and ground state", "method": {"name": "r²SCAN", "program": "dft", "in_general": "The crystal is relaxed with density functional theory in a plane-wave PAW code, using r²SCAN, a meta-GGA functional, with spin. DFT starts from a learned potential's guess (PET-MAD or PET-OMat) where that lies near the starting structure, and from the starting structure too where the guess goes far. A few collinear magnetic orders are tried wherever a moment survives, and the relaxation keeps the starting symmetry unless such an order lowers it. All this is at 0 K, for perfectly ordered crystals, without zero-point energy, spin–orbit coupling, a Hubbard U or long-range dispersion forces.", "caveats": ["r²SCAN can make the volume of a compound of divalent Eu 5% too small. It also binds trivalent Eu too weakly, by about 0.6 eV for each Eu atom beyond its usual error, in our test against measurement."]}, "notes": ["r²SCAN can make the volume of a compound of divalent Eu 5% too small. It also binds trivalent Eu too weakly, by about 0.6 eV for each Eu atom beyond its usual error, in our test against measurement."], "values": {"volume_Å3_per_atom": 20.55, "density_g_per_cm3": 3.7, "formation_energy_eV_per_atom": -1.415, "cohesive_energy_eV_per_atom": 4.04, "band_gap_eV": 0.36, "least_direct_gap_eV": 0.39, "magnetic_order": "antiferromagnetic", "net_spin_moment_μB_per_formula_unit": 0.0, "largest_atomic_spin_moment_μB": 6.87}, "structure": {"cell": {"a": 6.539, "c": 7.691}, "sites": [["Li", "4d", 0, 0.5, 0.25], ["Eu", "2a", 0, 0, 0], ["Ge", "2b", 0, 0, 0.5], ["S", "8i", 0.1973, 0.1973, 0.336]], "relaxed_in": "r²SCAN", "starting_structure": "a measured one from the Crystallography Open Database", "before_relaxation": {"space_group": "I-42m", "cell": {"a": 6.545, "c": 7.696}, "sites": [["Li", "4d", 0, 0.5, 0.25], ["Eu", "2a", 0, 0, 0], ["Ge", "2b", 0, 0, 0.5], ["S", "8i", 0.1964, 0.1964, 0.3364]]}}, "measured": ["Measured at an unlisted temperature: a = 6.545 Å and c = 7.696 Å (Aitken et al., Chemistry of Materials, 2001; COD 4000111). The relaxed volume is 0.2% smaller. In the measured cell, the relaxed fractional coordinates put every atom within 0.01 Å of its measured place."], "notes_on_the_results": {"notes": ["Relaxed Li₂EuGeS₄: space group I-42m, 8 atoms in the primitive cell, 20.55 Å³ per atom, 3.70 g/cm³", "Neighbours: Li has 4 S at 2.45 Å [LiS₄, with angles of 94 and 149°]. Eu has 8 S (4 at 3.07 and 4 at 3.16 Å) [EuS₈ triangular dodecahedron]. Ge has 4 S at 2.22 Å [GeS₄ tetrahedron]. S has 1 Ge at 2.22 Å, 2 Li at 2.45 Å and 2 Eu at 3.07 and 3.16 Å. The shortest Li–Eu distance is 3.79 Å, Li–Ge 3.79 Å, Li–Li 3.85 Å and Eu–Ge 3.85 Å.", "Formation energy: −1.415 eV per atom, from bcc Li (space group Im-3m), distorted bcc Eu (space group Cmme, antiferromagnetic in r²SCAN), Ge (space group Fd-3m) and orthorhombic S₈ (space group Fddd).", "Magnetism: undecided, since the lowest states are too close to rank with confidence. One has a net moment of 7.0 μB per formula unit, and the results here are for another, which is antiferromagnetic, with no net moment. Spins are opposed in all of the Eu–Eu pairs at 6.01 Å and in none at 6.54 Å. The spins form alternating (001) layers, 3.8 Å apart. The pairs that S bridges at over 140° are Eu–S–Eu at 6.01 Å (149°), all opposed. The moments within atomic spheres, whose radii are about 0.4 of each atom's shortest bond and so grow with it, are Eu ±6.87 μB. With these spins parallel, the net moment is 7.00 μB per formula unit, which counts the spin outside the spheres too.", "This is the lowest state found from four collinear starts. On the structure relaxed from parallel spins, rougher runs with fewer k-points give the states these energies in meV per Eu, by the share of Eu–Eu pairs that are opposed: this order (all at 6.01 Å and none at 6.54 Å), −0.5; half at 6.01 Å and half at 6.54 Å, −0.4; half at 6.01 Å and all at 6.54 Å, −0.4; parallel, 0. With the full k-points, and relaxed only where that promised a gain, this state lies 0.5 meV per Eu below parallel spins. Relaxing this order promised next to no gain, so its structure is the one to which the parallel start relaxed.", "Band gap (r²SCAN): 0.36 eV, indirect. The least direct gap is 0.39 eV. That is in the zone of the magnetic cell, which is twice as large as the crystal's primitive cell and folds its bands. But r²SCAN puts europium's filled 4f states too high, so the real gap may be much wider."], "on_the_method": {"caveats": ["The least direct gap is 0.39 eV. That is in the zone of the magnetic cell, which is twice as large as the crystal's primitive cell and folds its bands. But r²SCAN puts europium's filled 4f states too high, so the real gap may be much wider."]}}, "run_times": {"this_calculation": ["The learned potential PET-OMat, first guess at the structure, which DFT may not use (8 atoms): 9 s on 4 vCPUs (Intel Xeon).", "r²SCAN single point, 7 runs (spin-polarised): from 10 s (8 atoms, 75 k-points) to 52 s (16 atoms, 108 k-points) on 4 vCPUs (AMD EPYC), summing to 3.1 min.", "r²SCAN relaxation (8 atoms, 5×5×5 k-mesh, spin-polarised, 6 steps): 22 s on 4 vCPUs (AMD EPYC).", "r²SCAN single point with band energies, 2 runs (16 atoms, 108 k-points, spin-polarised): 21 s (bands at 58 k-points) and 23 s (bands at 15 k-points) on 16 vCPUs.", "Together these used 26 vCPU-minutes."]}}